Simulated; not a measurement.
{"formula": "TaMnP", "space_group": "P-62m", "property": "optical response and colour of a metal", "method": {"name": "r²SCAN", "program": "dft", "known_error": "In our tests on 21 metals, its reflectance near 633 nm missed the measured one by 4 percentage points in the median, but by 19 to 28 in copper, TiN and AuAl₂, and in an earlier test by 38 in VN."}, "notes": ["The spectrum is that of independent particles, without local fields or spin–orbit coupling. The free electrons' damping isn't calculated, but taken as 0.1 eV. The transitions between bands are smeared by 0.1 eV, and their lifetimes, which would smooth peaks and dips, are left out.", "A reflectance is a flat surface's at normal incidence, and the colour is that of its mirror reflection in daylight. They and ε are means over polarisations. The film is free-standing and has that mean ε, and the sunlight is AM1.5G. The sphere is far smaller than the wavelength, and a value for a range is a mean over photon energy.", "These are the figures of the magnetic order that is given, and can change much with that order. The plasma energy and colour can be far off if the moments are false. Its magnetic order, with its orbitals, has less symmetry than the structure, and so adds to any difference between polarisations. Domains, or warmth, would average that part out.", "The lowest plasmon is taken as the first energy at which ε₁ rises through zero with an ε₂ under 2, or under 5 if that zero is sharp. The strongest peak of energy loss can lie far higher. Over 8 eV ε₁ often grazes zero, so the plasmon can be many eV wide, and another zero could have counted. Its energy hasn't been tested against measurement.", "The remaining notes are on the crystal's structure and ground state.", "r²SCAN can give a metal moments that are too large, or that the real one lacks, and can choose the wrong order."], "caution": "The crystal's structure or ground state is in some doubt; see the notes after the results.", "values": {"unscreened_plasma_energy_of_free_electrons_eV": 2.56, "least_unscreened_plasma_energy_over_polarisations_eV": 2.26, "polarisation_of_plasmon_and_onset": "along c", "lowest_plasmon_eV": 22.4, "interband_onset_eV": null, "reflectance_percent": {"450 nm": 51, "550 nm": 54, "633 nm": 56, "650 nm": 56}, "permittivity_at_633_nm": {"ε1": 2.9, "ε2": 26}, "interband_ε2": {"0.5 eV": 77, "0.75 eV": 50, "1 eV": 42, "1.25 eV": 35, "1.5 eV": 31, "2 eV": 25, "3 eV": 17, "5 eV": 9.4}, "colour_CIELAB": {"L*": 79, "a*": 0, "b*": 2, "C*": 3}, "sunlight_absorbed_by_an_opaque_piece_percent": 42, "daylight_through_a_10_nm_film_percent": 19, "width_of_hyperbolic_range_eV": 0.0, "absorption_of_a_small_sphere_in_water_um2_per_um3": {"400 to 700 nm": 12, "700 to 1350 nm": 4.1}, "mean_interband_ε2_from_800_to_2500_nm": 44}, "structure": {"cell": {"a": 6.315, "c": 3.467}, "sites": [["Ta", "3f", 0.4085, 0, 0], ["Mn", "3g", 0.7493, 0, 0.5], ["P", "1a", 0, 0, 0], ["P", "2d", "1/3", "2/3", 0.5]], "relaxed_in": "r²SCAN", "starting_structure": "a calculated one from the Open Quantum Materials Database"}, "ground_state": {"method": "r²SCAN", "program": "dft", "energy_above_hull_meV_per_atom": 32, "magnetic_order": "ferrimagnetic"}, "notes_on_the_results": {"notes": ["The free electrons' plasma energy is 2.56 eV (2.3 across c and 3.0 along c). The plasmon is given for light polarised along c, where the crystal conducts best. That polarisation's ε₁ first rises through zero at 1.18 eV, but with an ε₂ of 35 that is too damped to count as a plasmon. The lowest zero that is sharp, or has little loss, is the plasmon at 22.40 eV.", "For light polarised along c, the ε₂ of the transitions between bands is already over 1 at 0.3 eV, the lowest energy that is looked at, so no onset is given. A clear window, in which it stays under 1 just above the plasmon, is looked for only where the plasmon lies under 5 eV.", "At 633 nm, depending on the polarisation, it reflects 57% across c and 54% along c, a contrast of 4 points by the unrounded values.", "The absorption of a small sphere of it in water has no strong, clear peak between 0.5 and 5 eV, but rises to 46 μm² per μm³ by 5 eV. The sphere's plasmon needs ε₁ near −3.5 and a small ε₂.", "From 3.92 eV to 4.83 eV, ε₁ is negative for one polarisation and positive for another, and that is the widest of several such stretches. But to count as hyperbolic it has to be larger in size than ε₂ in both, and no such range is 0.05 eV wide. Within that stretch it comes nearest at 4.60 eV, where ε is −0.22 + 11i across c and 1.2 + 9.5i along c.", "The remaining notes are on the crystal's structure and ground state.", "The crystal lies 32 meV per atom above another structure of this formula, one from the Materials Project in space group Pnma.", "A non-collinear magnetic order, of which none was calculated, is likely to be lower.", "In its magnetic order, a distortion shifts atoms by up to 0.02 Å, which is averaged out in the structure that is given."]}, "run_times": {"this_property": ["r²SCAN single point with independent-particle optics (9 atoms, 960 k-points, 120 bands, k·p interpolation between the k-points, spin-polarised): 2.2 min on 16 vCPUs (Intel Xeon)."]}}